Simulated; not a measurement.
{"formula": "Ag2FeInO4", "space_group": "P-3m1", "property": "altermagnetism and spin splitting", "method": {"name": "r²SCAN+U (U = 2.5 eV on Fe)", "program": "dft", "known_error": "Its classing of a given order agreed with a second analysis for all 137 antiferromagnets in our tests, so it is as sure as the calculated order and structure."}, "notes": ["These values belong to the calculated collinear order, which may well not be the real one, and another order would have others.", "The remaining notes are on the crystal's structure and ground state.", "In our tests on oxides, the gap in r²SCAN with a U missed measured ones by 0.5 eV on average, and was about as often too wide as too narrow.", "r²SCAN+U can choose the wrong magnetic order, or give one to a crystal that really has none."], "caution": "The crystal's structure or ground state is in some doubt; see the notes after the results.", "values": {"is_altermagnet": false, "largest_spin_moment_within_a_sphere_μB": 4.03}, "structure": {"cell": {"a": 3.168, "c": 12.535}, "sites": [["Ag", "2d", "1/3", "2/3", 0.2431], ["Fe", "1a", 0, 0, 0], ["In", "1b", 0, 0, 0.5], ["O", "2d", "1/3", "2/3", 0.0772], ["O", "2d", "1/3", "2/3", 0.4097]], "relaxed_in": "r²SCAN+U (U = 2.5 eV on Fe)", "starting_structure": "a calculated one from the Open Quantum Materials Database"}, "ground_state": {"method": "r²SCAN+U", "program": "dft", "energy_above_hull_meV_per_atom": 28, "magnetic_order": "antiferromagnetic"}, "notes_on_the_results": {"notes": ["In the calculated order, spins are opposed in 2/3 of the Fe–Fe pairs at 3.17 Å. The real crystal's pattern can be another.", "It isn't an altermagnet, since a translation takes one spin's atoms to the other's, which makes the two spins' bands the same at every k-point. None of the orders that were searched is one.", "The remaining notes are on the crystal's structure and ground state.", "In its magnetic order, a distortion shifts atoms by up to 0.01 Å, which is averaged out in the structure that is given."]}}